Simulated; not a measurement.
{"material": "amorphous Ge₀.₆Al₀.₄O₁.₃₁N₀.₃₃ on Si", "family": "amorphous insulators on silicon, germanium and other cubic channels", "design": {"channel": "Si", "host": "Ge", "guest": "Al", "share": 0.4, "nitrogen": 0.2}, "what": "one periodic stack of amorphous Ge₀.₆Al₀.₄O₁.₃₁N₀.₃₃ and Si(001), with two interfaces", "formula": "Al20Ge30N20O76Si88", "method": "A stack is periodic, with two abrupt interfaces on Si(001), and has no native oxide, interlayer, hydrogen or fixed charge. The insulator has just enough extra anions to take the electrons of the faces' cut bonds. The insulator was melted and quenched between the faces by the learned potential PET-MAD, with every mass set to 25 u, under restraints that keep the channel whole, its back bonds free of anions, the anions apart and the film unpolarised. Then r²SCAN relaxed it for up to about eight steps at one k-point, with the channel's inner planes held, and lined up the two sides by the potentials at their atoms. The insulator's edges are medians over 6 cells of the glass alone, which PET-MAD quenched and r²SCAN relaxed. They are from PBE0 with 1/ε∞ of exact exchange, in one snapshot of PET-MAD's zero-point and 300 K vibrations. The channel's edges are HSE06's at r²SCAN's lattice, with the valence edge raised as spin–orbit coupling raises r²SCAN's. The code is our DFT code, but for the channel's lattice and spin–orbit shift and the glass's ε∞, which are VASP's.", "check_against_measurements": {"summary": "This method failed its check, against internal photoemission from one group on 12 channels and photoemission from seven groups on silicon. Between channels, a change in the insulator's conduction edge over the channel's valence edge was 0.68 eV off (root mean square), where 0.5 was allowed and predicting no change gives 0.70. A change of insulator was 0.69 eV off for electrons, against 0.64, and 0.87 for holes, against 0.92. Without silica, both were about twice as far off as predicting no change. Against internal photoemission, the conduction edges of insulators other than silica lay 0.5 eV too low on silicon, on average, and 0.5 eV too high on germanium. Barriers for holes were 0.7 eV too high on average, and Al₂O₃'s and HfO₂'s on silicon 0.9 to 2.3 eV too high. Nine of the alloy channels weren't compared, SiGe among them. The channel's gap, which the barrier for electrons subtracts, is unchecked, as are the density, the permittivity and the bonds.", "properties": {}}, "caveats": ["The potential feels no long-range field, and it sets where the ions near the interface end up, and so the interface's dipole. Melting eight pairs again in r²SCAN moved their mean barriers by up to 0.7 eV, and the standard errors leave that out.", "A stack has a gap if r²SCAN gives it over 0.3 eV at its one k-point. The others are averaged in, and the mean is unsound if they are the majority.", "By our own rule, a cell is partly crystallised if its cations' strongest Bragg peak is over half a perfect crystal's. Glassy ones have 0.15 to 0.4 of it, and some lie between.", "The hybrid's gaps of these glasses can miss those of real films by about 2 eV either way. Silica's is 9.9 eV against a measured 8.9 (Afanas'ev and Stesmans, 2000)."], "this_stack": {"electron_barrier_ev": null, "hole_barrier_ev": null, "r2scan_gap_at_one_k_point_ev": 0.174}, "mean_of_all_stacks": {"electron_barrier_ev": null, "hole_barrier_ev": null, "percent_with_a_gap": 20.0}, "partly_crystallised": false, "strongest_bragg_peak_of_the_cations": 0.245, "mean_atom_of_the_channel_faces": {"bonds_to_insulator_anions": 2.062, "bonds_to_insulator_cations": 0.062, "bonds_along_the_face": 0.0, "share_with_under_four_bonds": 0.0}, "largest_force_left_ev_angstrom": 1.037, "quench_ps": 13.8, "structure_from_learned_potential": {"lattice_angstrom": [[10.88, 0.0, 0.0], [0.0, 10.88, 0.0], [0.0, 0.0, 32.696]], "sites_fractional": [["Si", 0.0348, 0.0065, 0.4206], ["Si", 0.2228, 0.2295, 0.4189], ["Si", 0.9867, 0.5132, 0.4134], ["Si", 0.2939, 0.7711, 0.4201], ["Si", 0.4942, 0.9882, 0.4156], ["Si", 0.7875, 0.2914, 0.4205], ["Si", 0.5168, 0.526, 0.4124], ["Si", 0.7386, 0.7211, 0.4178], ["Si", 0.123, 0.3791, 0.3762], ["Si", 0.3752, 0.129, 0.3765], ["Si", 0.1415, 0.8754, 0.3762], ["Si", 0.3783, 0.631, 0.3717], ["Si", 0.631, 0.3755, 0.3765], ["Si", 0.8869, 0.1292, 0.3804], ["Si", 0.6369, 0.8773, 0.3761], ["Si", 0.8712, 0.6296, 0.369], ["Si", 0.0011, 0.252, 0.334], ["Si", 0.2555, 0.0034, 0.3328], ["Si", 0.0063, 0.7567, 0.3335], ["Si", 0.2501, 0.5007, 0.3335], ["Si", 0.5022, 0.252, 0.3347], ["Si", 0.7581, 0.007, 0.3356], ["Si", 0.5072, 0.757, 0.3326], ["Si", 0.7477, 0.4983, 0.3314], ["Si", 0.125, 0.125, 0.2912], ["Si", 0.375, 0.375, 0.2912], ["Si", 0.125, 0.625, 0.2912], ["Si", 0.375, 0.875, 0.2912], ["Si", 0.625, 0.125, 0.2912], ["Si", 0.875, 0.375, 0.2912], ["Si", 0.625, 0.625, 0.2912], ["Si", 0.875, 0.875, 0.2912], ["Si", 0.0, 0.0, 0.2496], ["Si", 0.25, 0.25, 0.2496], ["Si", 0.0, 0.5, 0.2496], ["Si", 0.25, 0.75, 0.2496], ["Si", 0.5, 0.0, 0.2496], ["Si", 0.75, 0.25, 0.2496], ["Si", 0.5, 0.5, 0.2496], ["Si", 0.75, 0.75, 0.2496], ["Si", 0.125, 0.375, 0.208], ["Si", 0.375, 0.125, 0.208], ["Si", 0.125, 0.875, 0.208], ["Si", 0.375, 0.625, 0.208], ["Si", 0.625, 0.375, 0.208], ["Si", 0.875, 0.125, 0.208], ["Si", 0.625, 0.875, 0.208], ["Si", 0.875, 0.625, 0.208], ["Si", 0.0, 0.25, 0.1664], ["Si", 0.25, 0.0, 0.1664], ["Si", 0.0, 0.75, 0.1664], ["Si", 0.25, 0.5, 0.1664], ["Si", 0.5, 0.25, 0.1664], ["Si", 0.75, 0.0, 0.1664], ["Si", 0.5, 0.75, 0.1664], ["Si", 0.75, 0.5, 0.1664], ["Si", 0.125, 0.125, 0.1248], ["Si", 0.375, 0.375, 0.1248], ["Si", 0.125, 0.625, 0.1248], ["Si", 0.375, 0.875, 0.1248], ["Si", 0.625, 0.125, 0.1248], ["Si", 0.875, 0.375, 0.1248], ["Si", 0.625, 0.625, 0.1248], ["Si", 0.875, 0.875, 0.1248], ["Si", 0.0016, 0.9975, 0.0838], ["Si", 0.2433, 0.252, 0.0816], ["Si", 0.0011, 0.4976, 0.0832], ["Si", 0.2523, 0.7478, 0.082], ["Si", 0.4919, 0.001, 0.0811], ["Si", 0.7465, 0.2548, 0.0826], ["Si", 0.5059, 0.4947, 0.0819], ["Si", 0.7434, 0.7529, 0.0838], ["Si", 0.1023, 0.3627, 0.0382], ["Si", 0.3643, 0.1254, 0.0387], ["Si", 0.123, 0.8697, 0.0414], ["Si", 0.3721, 0.6138, 0.0415], ["Si", 0.6298, 0.3711, 0.036], ["Si", 0.8565, 0.1102, 0.047], ["Si", 0.6017, 0.8588, 0.0402], ["Si", 0.8776, 0.6295, 0.0458], ["Si", 0.0194, 0.2371, 0.9789], ["Si", 0.206, 0.0231, 0.9995], ["Si", 0.9702, 0.7719, 0.0005], ["Si", 0.2591, 0.4705, 0.0028], ["Si", 0.4724, 0.2662, 0.9954], ["Si", 0.7484, 0.9687, 0.0059], ["Si", 0.5134, 0.6968, 0.9927], ["Si", 0.7541, 0.5246, 0.0003], ["O", 0.2287, 0.3665, 0.8783], ["O", 0.114, 0.1597, 0.7253], ["O", 0.2888, 0.532, 0.6368], ["O", 0.9534, 0.7231, 0.621], ["O", 0.6177, 0.7246, 0.6951], ["N", 0.4695, 0.2999, 0.5149], ["Al", 0.2748, 0.4771, 0.7513], ["Al", 0.4968, 0.3562, 0.6975], ["Ge", 0.6124, 0.5928, 0.8175], ["O", 0.2273, 0.5402, 0.9604], ["O", 0.6236, 0.9559, 0.7389], ["O", 0.7976, 0.5649, 0.671], ["N", 0.7535, 0.2595, 0.4712], ["Ge", 0.5651, 0.8069, 0.7404], ["N", 0.3071, 0.6151, 0.8833], ["O", 0.5107, 0.4453, 0.9049], ["O", 0.239, 0.2141, 0.5351], ["Al", 0.9838, 0.0813, 0.8615], ["O", 0.5093, 0.2277, 0.9502], ["Al", 0.939, 0.6195, 0.6637], ["O", 0.8462, 0.0483, 0.8289], ["N", 0.2361, 0.2346, 0.793], ["Al", 0.5446, 0.2861, 0.9018], ["O", 0.3292, 0.7441, 0.8014], ["O", 0.8643, 0.8775, 0.9988], ["Ge", 0.3965, 0.1721, 0.5444], ["N", 0.7026, 0.197, 0.8927], ["O", 0.3487, 0.0055, 0.8053], ["Ge", 0.2243, 0.6788, 0.5145], ["O", 0.0457, 0.7197, 0.6898], ["Ge", 0.0962, 0.4226, 0.5307], ["O", 0.4089, 0.0224, 0.5278], ["O", 0.3789, 0.0022, 0.8876], ["O", 0.1117, 0.3023, 0.9471], ["O", 0.1996, 0.2853, 0.6555], ["N", 0.9522, 0.2596, 0.8684], ["Al", 0.9245, 0.9517, 0.7932], ["O", 0.7289, 0.3849, 0.535], ["Al", 0.069, 0.8342, 0.6416], ["O", 0.0791, 0.1064, 0.9944], ["Ge", 0.3601, 0.4037, 0.4894], ["N", 0.4853, 0.1809, 0.6826], ["Ge", 0.8538, 0.3904, 0.8353], ["O", 0.0414, 0.6217, 0.4421], ["Al", 0.9575, 0.6688, 0.8275], ["O", 0.6061, 0.7234, 0.7818], ["Ge", 0.8631, 0.3792, 0.4929], ["O", 0.5982, 0.5881, 0.5034], ["O", 0.5531, 0.6729, 0.8621], ["Ge", 0.4461, 0.0884, 0.6367], ["Ge", 0.2668, 0.6187, 0.8293], ["Al", 0.9731, 0.7472, 0.469], ["O", 0.3469, 0.3685, 0.7185], ["O", 0.2684, 0.3029, 0.4594], ["N", 0.131, 0.1184, 0.4446], ["N", 0.6266, 0.4153, 0.7281], ["N", 0.8885, 0.4103, 0.4372], ["Ge", 0.3113, 0.328, 0.8298], ["O", 0.412, 0.8309, 0.7258], ["O", 0.3136, 0.7321, 0.5568], ["Al", 0.6444, 0.5259, 0.5507], ["Al", 0.1047, 0.2705, 0.8948], ["O", 0.1404, 0.8773, 0.5923], ["N", 0.3298, 0.479, 0.8042], ["Al", 0.6568, 0.5447, 0.6929], ["O", 0.9185, 0.7993, 0.8024], ["O", 0.6183, 0.631, 0.4215], ["Al", 0.7908, 0.0816, 0.9283], ["O", 0.4388, 0.2403, 0.8568], ["O", 0.0291, 0.2843, 0.5072], ["Ge", 0.3206, 0.818, 0.6039], ["Ge", 0.0098, 0.3482, 0.7704], ["N", 0.7557, 0.6565, 0.5565], ["Ge", 0.0582, 0.0082, 0.7163], ["Al", 0.226, 0.9817, 0.9038], ["Ge", 0.1291, 0.1503, 0.5005], ["O", 0.5891, 0.0555, 0.8283], ["N", 0.1881, 0.9469, 0.7482], ["N", 0.8778, 0.2154, 0.9561], ["Al", 0.2042, 0.2819, 0.7094], ["O", 0.4378, 0.4787, 0.4507], ["O", 0.344, 0.9745, 0.6202], ["Ge", 0.6358, 0.2624, 0.5111], ["O", 0.9533, 0.4924, 0.5191], ["Al", 0.4525, 0.5629, 0.6224], ["Ge", 0.2845, 0.8177, 0.7573], ["Ge", 0.0502, 0.8829, 0.5475], ["Ge", 0.603, 0.0812, 0.7061], ["O", 0.9062, 0.9854, 0.9042], ["Ge", 0.4692, 0.6, 0.9005], ["O", 0.5242, 0.4952, 0.5825], ["O", 0.52, 0.4941, 0.666], ["N", 0.2367, 0.5019, 0.514], ["O", 0.9869, 0.9008, 0.4506], ["O", 0.1342, 0.1131, 0.888], ["Ge", 0.1989, 0.5164, 0.9086], ["O", 0.224, 0.7657, 0.6479], ["O", 0.614, 0.8537, 0.5152], ["O", 0.1255, 0.8672, 0.8889], ["O", 0.0737, 0.5174, 0.6592], ["O", 0.6957, 0.0101, 0.9626], ["N", 0.8031, 0.7309, 0.4649], ["Ge", 0.1711, 0.4168, 0.6292], ["O", 0.2523, 0.9765, 0.9567], ["O", 0.6393, 0.6177, 0.9916], ["Al", 0.9822, 0.8314, 0.9065], ["O", 0.9916, 0.7408, 0.9529], ["O", 0.2616, 0.6268, 0.7261], ["Ge", 0.4413, 0.0657, 0.845], ["N", 0.4616, 0.7364, 0.623], ["O", 0.841, 0.5165, 0.9609], ["O", 0.4685, 0.6942, 0.9455], ["N", 0.072, 0.7477, 0.5162], ["O", 0.7336, 0.8287, 0.6271], ["O", 0.3666, 0.372, 0.9924], ["O", 0.0474, 0.9725, 0.6656], ["O", 0.7195, 0.1702, 0.7251], ["O", 0.283, 0.7167, 0.4659], ["Ge", 0.1873, 0.6348, 0.6783], ["O", 0.0655, 0.0278, 0.5254], ["Ge", 0.2056, 0.0711, 0.7901], ["Al", 0.5593, 0.9978, 0.5078], ["O", 0.8902, 0.3564, 0.7329], ["O", 0.6336, 0.1204, 0.5343], ["Ge", 0.6933, 0.7183, 0.5075], ["O", 0.5546, 0.0445, 0.4559], ["O", 0.1119, 0.625, 0.8219], ["N", 0.7459, 0.2926, 0.806], ["O", 0.9219, 0.9927, 0.7419], ["O", 0.0448, 0.5036, 0.9021], ["O", 0.4384, 0.1951, 0.5967], ["Ge", 0.8324, 0.3032, 0.9091], ["Al", 0.8989, 0.5668, 0.9126], ["N", 0.8002, 0.4509, 0.8856], ["O", 0.9116, 0.7019, 0.8807], ["O", 0.5696, 0.978, 0.6574], ["O", 0.0967, 0.4, 0.5836], ["Al", 0.7191, 0.1469, 0.8358], ["O", 0.1307, 0.4105, 0.7358], ["O", 0.3915, 0.8831, 0.4259], ["Ge", 0.8254, 0.7652, 0.5882], ["Ge", 0.5873, 0.8117, 0.6463], ["Ge", 0.7403, 0.3169, 0.7505], ["O", 0.8949, 0.8891, 0.5625], ["O", 0.8865, 0.53, 0.8096], ["O", 0.0652, 0.0287, 0.8152]]}, "structure_after_r2scan": {"lattice_angstrom": [[10.88, 0.0, 0.0], [0.0, 10.88, 0.0], [0.0, 0.0, 32.696]], "sites_fractional": [["Si", 0.0347, 0.0044, 0.4209], ["Si", 0.2221, 0.2275, 0.4197], ["Si", 0.9855, 0.5096, 0.414], ["Si", 0.2929, 0.7684, 0.4204], ["Si", 0.4929, 0.985, 0.4162], ["Si", 0.786, 0.2884, 0.4206], ["Si", 0.5162, 0.5238, 0.4135], ["Si", 0.738, 0.7187, 0.4181], ["Si", 0.1229, 0.3773, 0.3763], ["Si", 0.3751, 0.1281, 0.3767], ["Si", 0.1411, 0.873, 0.3762], ["Si", 0.3769, 0.6284, 0.3721], ["Si", 0.6296, 0.3737, 0.3768], ["Si", 0.885, 0.1264, 0.3807], ["Si", 0.6359, 0.8747, 0.3757], ["Si", 0.8714, 0.6287, 0.3688], ["Si", 0.0, 0.2503, 0.3346], ["Si", 0.255, 0.002, 0.3335], ["Si", 0.0062, 0.756, 0.3335], ["Si", 0.2493, 0.4992, 0.3337], ["Si", 0.5011, 0.2513, 0.3346], ["Si", 0.757, 0.0053, 0.3355], ["Si", 0.5054, 0.7548, 0.3332], ["Si", 0.7466, 0.4976, 0.3321], ["Si", 0.125, 0.125, 0.2912], ["Si", 0.375, 0.375, 0.2912], ["Si", 0.125, 0.625, 0.2912], ["Si", 0.375, 0.875, 0.2912], ["Si", 0.625, 0.125, 0.2912], ["Si", 0.875, 0.375, 0.2912], ["Si", 0.625, 0.625, 0.2912], ["Si", 0.875, 0.875, 0.2912], ["Si", 0.0, 0.0, 0.2496], ["Si", 0.25, 0.25, 0.2496], ["Si", 0.0, 0.5, 0.2496], ["Si", 0.25, 0.75, 0.2496], ["Si", 0.5, 0.0, 0.2496], ["Si", 0.75, 0.25, 0.2496], ["Si", 0.5, 0.5, 0.2496], ["Si", 0.75, 0.75, 0.2496], ["Si", 0.125, 0.375, 0.208], ["Si", 0.375, 0.125, 0.208], ["Si", 0.125, 0.875, 0.208], ["Si", 0.375, 0.625, 0.208], ["Si", 0.625, 0.375, 0.208], ["Si", 0.875, 0.125, 0.208], ["Si", 0.625, 0.875, 0.208], ["Si", 0.875, 0.625, 0.208], ["Si", 0.0, 0.25, 0.1664], ["Si", 0.25, 0.0, 0.1664], ["Si", 0.0, 0.75, 0.1664], ["Si", 0.25, 0.5, 0.1664], ["Si", 0.5, 0.25, 0.1664], ["Si", 0.75, 0.0, 0.1664], ["Si", 0.5, 0.75, 0.1664], ["Si", 0.75, 0.5, 0.1664], ["Si", 0.125, 0.125, 0.1248], ["Si", 0.375, 0.375, 0.1248], ["Si", 0.125, 0.625, 0.1248], ["Si", 0.375, 0.875, 0.1248], ["Si", 0.625, 0.125, 0.1248], ["Si", 0.875, 0.375, 0.1248], ["Si", 0.625, 0.625, 0.1248], ["Si", 0.875, 0.875, 0.1248], ["Si", 0.0057, 0.9949, 0.0835], ["Si", 0.2428, 0.2528, 0.0817], ["Si", 0.0001, 0.4996, 0.0835], ["Si", 0.2521, 0.7487, 0.082], ["Si", 0.4913, 0.0015, 0.0811], ["Si", 0.7462, 0.2575, 0.0828], ["Si", 0.5062, 0.495, 0.0821], ["Si", 0.7428, 0.7541, 0.0842], ["Si", 0.1009, 0.365, 0.0387], ["Si", 0.3636, 0.1259, 0.0386], ["Si", 0.1242, 0.8678, 0.0392], ["Si", 0.3724, 0.6146, 0.0419], ["Si", 0.6291, 0.372, 0.0359], ["Si", 0.8536, 0.1057, 0.0494], ["Si", 0.6009, 0.8594, 0.0405], ["Si", 0.8765, 0.6311, 0.0462], ["Si", 0.0182, 0.2416, 0.9803], ["Si", 0.2049, 0.0277, 0.9992], ["Si", 0.9674, 0.7705, 0.0], ["Si", 0.2593, 0.4713, 0.0041], ["Si", 0.4713, 0.2681, 0.997], ["Si", 0.7487, 0.9684, 0.0061], ["Si", 0.5156, 0.6989, 0.9945], ["Si", 0.7536, 0.5256, 0.0016], ["O", 0.2283, 0.3737, 0.8812], ["O", 0.1407, 0.1448, 0.7311], ["O", 0.2975, 0.5102, 0.6282], ["O", 0.9579, 0.7163, 0.6226], ["O", 0.6113, 0.7104, 0.6944], ["N", 0.4685, 0.2929, 0.5149], ["Al", 0.288, 0.4652, 0.7518], ["Al", 0.5021, 0.3448, 0.697], ["Ge", 0.6088, 0.5904, 0.819], ["O", 0.2278, 0.5456, 0.9624], ["O", 0.6483, 0.941, 0.7348], ["O", 0.8002, 0.5584, 0.6711], ["N", 0.7515, 0.2543, 0.4709], ["Ge", 0.5751, 0.7986, 0.74], ["N", 0.3097, 0.6188, 0.8844], ["O", 0.5132, 0.4534, 0.9093], ["O", 0.2387, 0.2088, 0.535], ["Al", 0.9771, 0.0925, 0.8615], ["O", 0.5113, 0.2297, 0.952], ["Al", 0.9429, 0.6126, 0.6654], ["O", 0.8384, 0.0555, 0.829], ["N", 0.2665, 0.2191, 0.8029], ["Al", 0.5476, 0.2946, 0.9048], ["O", 0.3497, 0.7427, 0.8045], ["O", 0.8667, 0.881, 0.9979], ["Ge", 0.3961, 0.1651, 0.5447], ["N", 0.7019, 0.2045, 0.8939], ["O", 0.3517, 0.0016, 0.797], ["Ge", 0.2229, 0.6727, 0.5144], ["O", 0.0464, 0.7133, 0.6932], ["Ge", 0.0949, 0.4167, 0.5313], ["O", 0.4076, 0.0166, 0.5267], ["O", 0.3631, 0.0178, 0.8793], ["O", 0.112, 0.3039, 0.9486], ["O", 0.1899, 0.2786, 0.6563], ["N", 0.9497, 0.2713, 0.8694], ["Al", 0.9204, 0.9606, 0.7932], ["O", 0.7338, 0.3772, 0.5349], ["Al", 0.075, 0.8256, 0.6419], ["O", 0.0753, 0.1096, 0.9966], ["Ge", 0.3603, 0.3998, 0.4904], ["N", 0.4984, 0.1695, 0.6813], ["Ge", 0.8521, 0.4008, 0.8383], ["O", 0.0408, 0.6183, 0.4421], ["Al", 0.9623, 0.6764, 0.8272], ["O", 0.618, 0.7187, 0.7819], ["Ge", 0.8627, 0.3723, 0.4931], ["O", 0.6073, 0.5822, 0.5028], ["O", 0.5547, 0.6763, 0.8632], ["Ge", 0.4513, 0.0737, 0.6366], ["Ge", 0.2716, 0.6238, 0.8298], ["Al", 0.9738, 0.7452, 0.4689], ["O", 0.3536, 0.3482, 0.7198], ["O", 0.2679, 0.3019, 0.4596], ["N", 0.1306, 0.1157, 0.4446], ["N", 0.6279, 0.4106, 0.728], ["N", 0.8874, 0.4058, 0.4369], ["Ge", 0.3166, 0.3389, 0.8346], ["O", 0.4216, 0.8381, 0.7302], ["O", 0.3151, 0.7274, 0.5551], ["Al", 0.6531, 0.5196, 0.5501], ["Al", 0.1015, 0.2787, 0.8961], ["O", 0.1429, 0.8693, 0.5927], ["N", 0.3334, 0.4814, 0.8056], ["Al", 0.6574, 0.5358, 0.6917], ["O", 0.9216, 0.8083, 0.8029], ["O", 0.618, 0.6293, 0.4215], ["Al", 0.7884, 0.0877, 0.9288], ["O", 0.4457, 0.2586, 0.8601], ["O", 0.0284, 0.2787, 0.5073], ["Ge", 0.3229, 0.8045, 0.6038], ["Ge", 0.0091, 0.3608, 0.7729], ["N", 0.7613, 0.6524, 0.5566], ["Ge", 0.0684, 0.9909, 0.7187], ["Al", 0.2192, 0.9926, 0.9025], ["Ge", 0.1279, 0.1447, 0.5012], ["O", 0.5768, 0.0802, 0.8229], ["N", 0.1777, 0.9292, 0.7553], ["N", 0.8772, 0.2199, 0.957], ["Al", 0.2064, 0.2769, 0.7091], ["O", 0.4404, 0.4766, 0.4524], ["O", 0.3466, 0.961, 0.6202], ["Ge", 0.6353, 0.2572, 0.5113], ["O", 0.9541, 0.4877, 0.5181], ["Al", 0.4558, 0.5457, 0.62], ["Ge", 0.3166, 0.8584, 0.7703], ["Ge", 0.0512, 0.8781, 0.5483], ["Ge", 0.6123, 0.0737, 0.7074], ["O", 0.9025, 0.9919, 0.904], ["Ge", 0.4711, 0.6071, 0.9025], ["O", 0.5345, 0.4831, 0.5808], ["O", 0.5243, 0.4792, 0.6641], ["N", 0.235, 0.4966, 0.5145], ["O", 0.9861, 0.899, 0.4508], ["O", 0.1246, 0.1211, 0.8887], ["Ge", 0.1997, 0.5248, 0.9104], ["O", 0.2239, 0.7477, 0.647], ["O", 0.6155, 0.8492, 0.5157], ["O", 0.1226, 0.8731, 0.8894], ["O", 0.0824, 0.5153, 0.6595], ["O", 0.6956, 0.0146, 0.9635], ["N", 0.8039, 0.7296, 0.4647], ["Ge", 0.1734, 0.4103, 0.6281], ["O", 0.2518, 0.993, 0.955], ["O", 0.6413, 0.6197, 0.9909], ["Al", 0.978, 0.8371, 0.9056], ["O", 0.9818, 0.7379, 0.9517], ["O", 0.2852, 0.602, 0.7225], ["Ge", 0.4271, 0.0919, 0.8386], ["N", 0.4633, 0.7217, 0.6213], ["O", 0.844, 0.5157, 0.963], ["O", 0.4688, 0.7026, 0.9473], ["N", 0.0726, 0.7456, 0.5158], ["O", 0.7356, 0.8152, 0.6289], ["O", 0.3655, 0.3733, 0.9923], ["O", 0.0631, 0.9634, 0.6674], ["O", 0.7176, 0.166, 0.7315], ["O", 0.2826, 0.709, 0.4654], ["Ge", 0.1872, 0.6312, 0.6831], ["O", 0.0611, 0.0234, 0.5259], ["Ge", 0.1943, 0.0805, 0.7865], ["Al", 0.5594, 0.9929, 0.5082], ["O", 0.8936, 0.3549, 0.7343], ["O", 0.6322, 0.1156, 0.5349], ["Ge", 0.6974, 0.7153, 0.5083], ["O", 0.5554, 0.0399, 0.4562], ["O", 0.1173, 0.6337, 0.822], ["N", 0.7492, 0.3024, 0.8079], ["O", 0.9269, 0.9996, 0.7413], ["O", 0.0457, 0.5099, 0.904], ["O", 0.4357, 0.183, 0.5972], ["Ge", 0.8312, 0.3123, 0.911], ["Al", 0.9016, 0.5772, 0.9151], ["N", 0.7987, 0.4617, 0.888], ["O", 0.9115, 0.7064, 0.8798], ["O", 0.571, 0.9641, 0.6561], ["O", 0.0883, 0.3912, 0.5841], ["Al", 0.7133, 0.1572, 0.8361], ["O", 0.1392, 0.4009, 0.7383], ["O", 0.3891, 0.8814, 0.4265], ["Ge", 0.8297, 0.7581, 0.5898], ["Ge", 0.586, 0.7993, 0.6456], ["Ge", 0.742, 0.3188, 0.7524], ["O", 0.897, 0.8842, 0.5646], ["O", 0.8961, 0.5325, 0.81], ["O", 0.0564, 0.0477, 0.8143]]}, "definitions": "The barrier for holes is the channel's valence edge less the insulator's, and that for electrons is the insulator's conduction edge less the channel's. By our own rule, the glass's valence edge passes over one filled level for every 20 anions, which in oxides usually puts it 0.2 to 0.7 eV under the highest, and with nitrogen can put it further. Its conduction edge passes over up to as many empty levels that are spread over fewer than ten atoms.", "notes_on_the_results": {"why_null": "Most of this design's stacks have no gap, so charge can cross their interfaces and pin the line-up. The mean barriers are left null, as are those of each stack with no gap."}, "run_times": ["r²SCAN and HSE06 on the channel's crystal in our DFT code (8 atoms): 26 s on 16 vCPUs (Intel Xeon).", "melt, quench and vibrations of the glass with PET-MAD, 6 runs (119 atoms): 2,184 to 2,567 s each on 4 vCPUs (AMD EPYC).", "r²SCAN relaxation of the glass in our DFT code, 6 runs (119 atoms): 237 to 521 s each on 16 vCPUs (Intel Xeon).", "levels of the glass in our DFT code, once with HSE06 and twice with dielectric-dependent PBE0, 6 runs (119 atoms): 256 to 928 s each on 16 vCPUs (AMD EPYC, Intel Xeon).", "melt and quench of the insulator on the channel with PET-MAD, 10 runs (234 atoms): 526 to 2,603 s each on 16 vCPUs (AMD EPYC, Intel Xeon).", "r²SCAN relaxation of the stack in our DFT code, 10 runs (234 atoms): 200 to 549 s each on 16 vCPUs (AMD EPYC, Intel Xeon)."]}